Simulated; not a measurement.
{"formula": "Mg2Zr5O12", "space_group": "P-1", "property": "elastic stiffness", "method": {"name": "r²SCAN, from the stresses under strains of about 1% with the atoms relaxed, at 0 K", "program": "dft", "known_error": "In our tests of r²SCAN on semiconductors and insulators without moments, the bulk modulus was typically 6% from the measured one (167 crystals), and the shear modulus 4%, mostly too high (57)."}, "notes": ["The constants are the independent ones, in Voigt's notation, with x along a and y in the plane of a and b.", "The first three moduli are a polycrystal's, as Hill's means of Reuss's and Voigt's bounds, and they give the sound speeds and the Debye temperature. The hydrostatic bulk modulus is a single crystal's, in the limit of zero pressure. The minimum conductivity is Cahill's estimate of what vibrations alone would carry in the same solid fully disordered, at high temperature, and isn't the crystal's.", "An elastically stable crystal can still have unstable vibrations.", "The remaining notes are on the crystal's structure and ground state.", "The gap in r²SCAN is typically 20 to 30% too narrow, by our tests."], "values": {"bulk_modulus_GPa": 184, "shear_modulus_GPa": 76.0, "young_modulus_GPa": 200, "poisson_ratio": 0.32, "elastically_stable": true, "elastic_constants_GPa": {"C11": 258, "C12": 158, "C13": 134, "C22": 271, "C23": 137, "C33": 275, "C44": 90.5, "C55": 86.2, "C66": 96.6, "C14": -18.1, "C15": -8.6, "C16": 6.7, "C24": 8.8, "C25": -12.6, "C26": -0.9, "C34": -1.6, "C35": 5.9, "C36": -21.6, "C45": -15.2, "C46": -8.1, "C56": -3.3}, "density_g_per_cm3": 5.2, "hydrostatic_bulk_modulus_GPa": 183, "bulk_modulus_bounds_GPa": [183, 185], "shear_modulus_bounds_GPa": [72.3, 79.7], "universal_anisotropy_index": 0.51, "bulk_over_shear_modulus": 2.42, "young_moduli_along_x_y_z_GPa": [144, 155, 181], "linear_compressibilities_along_x_y_z_per_TPa": [1.93, 1.6, 1.93], "longitudinal_sound_speed_km_per_s": 7.41, "transverse_sound_speed_km_per_s": 3.82, "mean_sound_speed_km_per_s": 4.28, "debye_temperature_K": 561, "minimum_lattice_thermal_conductivity_W_per_m_K": 1.6}, "structure": {"cell": {"a": 6.071, "b": 6.171, "c": 12.417, "alpha": 99.52, "beta": 99.45, "gamma": 98.89}, "sites": [["Mg", "2i", 0.0965, 0.1372, 0.4097], ["Mg", "2i", 0.3614, 0.6789, 0.9538], ["Zr", "2i", 0.1135, 0.1457, 0.9116], ["Zr", "2i", 0.1784, 0.3908, 0.6808], ["Zr", "2i", 0.2011, 0.3858, 0.1798], ["Zr", "2i", 0.3646, 0.6998, 0.4491], ["Zr", "2i", 0.4868, 0.9929, 0.7523], ["O", "2i", 0.0529, 0.413, 0.8356], ["O", "2i", 0.0727, 0.8129, 0.4594], ["O", "2i", 0.0786, 0.8197, 0.9565], ["O", "2i", 0.0868, 0.4187, 0.3397], ["O", "2i", 0.1635, 0.064, 0.7106], ["O", "2i", 0.189, 0.0531, 0.1909], ["O", "2i", 0.3136, 0.421, 0.039], ["O", "2i", 0.3278, 0.4511, 0.5473], ["O", "2i", 0.4101, 0.674, 0.7813], ["O", "2i", 0.4265, 0.6816, 0.2847], ["O", "2i", 0.4347, 0.0829, 0.4101], ["O", "2i", 0.441, 0.1098, 0.9092]], "relaxed_in": "r²SCAN", "starting_structure": "a calculated one from the Materials Project"}, "ground_state": {"method": "r²SCAN", "program": "dft", "energy_above_hull_meV_per_atom": 44, "magnetic_order": "none"}, "run_times": {"this_property": ["r²SCAN relaxation in a fixed cell for the elastic constants, 4 runs (38 atoms, 50 k-points): from 4 s (5 steps) to 4 s (6 steps) on one H100 GPU, summing to 17 s.", "r²SCAN relaxation in a fixed cell for the elastic constants, 9 runs (38 atoms, 50 k-points): from 25 s (4 steps) to 61 s (6 steps) on 16 vCPUs, summing to 5.8 min.", "Together these used 92 vCPU-minutes and 17 s of an H100."]}}